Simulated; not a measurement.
{"formula": "C40H24S2", "space_group": "P-1", "property": "effective masses", "method": {"name": "r²SCAN+rVV10 without spin–orbit coupling or phonons, as the bare bands' conductivity masses, averaged over each edge's carriers at 300 K", "program": "The DFT code and BoltzTraP2 26.3.1", "known_error": "We have no test on crystals of molecules, whose masses depend strongly on the functional, and whose real carriers often hop as small polarons."}, "notes": ["A carrier's mass is the harmonic mean over directions.", "The distance to the next band is the least at one k-point, among the states within 0.1 eV of the edge.", "Values are capped at 50 mₑ. A heavier mass is only rough, and the interpolation's noise can make it far too light.", "Coordinates of k are in the reciprocal axes of the conventional cell."], "caution": "The crystal's structure or ground state is in some doubt; see the notes after the results.", "structure": {"cell": {"a": 7.283, "b": 8.545, "c": 11.755, "alpha": 71.64, "beta": 76.07, "gamma": 75.32}, "sites": [["C", "2i", 0.0239, 0.0229, 0.3015], ["C", "2i", 0.0288, 0.8994, 0.1512], ["C", "2i", 0.0571, 0.9698, 0.7981], ["C", "2i", 0.1711, 0.4204, 0.1469], ["C", "2i", 0.1723, 0.8874, 0.3262], ["C", "2i", 0.213, 0.5428, 0.5247], ["C", "2i", 0.2327, 0.3353, 0.2571], ["C", "2i", 0.2309, 0.4048, 0.6257], ["C", "2i", 0.2504, 0.3612, 0.0448], ["C", "2i", 0.2851, 0.8393, 0.4221], ["C", "2i", 0.2908, 0.6803, 0.5147], ["C", "2i", 0.32, 0.4083, 0.7171], ["C", "2i", 0.3732, 0.1889, 0.267], ["C", "2i", 0.3905, 0.2148, 0.0539], ["C", "2i", 0.3901, 0.9344, 0.4502], ["C", "2i", 0.388, 0.6819, 0.6054], ["C", "2i", 0.3972, 0.5463, 0.7087], ["C", "2i", 0.4357, 0.0962, 0.3853], ["C", "2i", 0.4509, 0.129, 0.1644], ["C", "2i", 0.4574, 0.8404, 0.5642], ["H", "2i", -0.004, 0.8732, 0.0749], ["H", "2i", 0.0246, 0.8867, 0.6455], ["H", "2i", 0.0599, 0.5328, 0.1417], ["H", "2i", 0.1411, 0.5434, 0.4539], ["H", "2i", 0.1743, 0.8714, 0.8307], ["H", "2i", 0.1692, 0.3811, 0.3367], ["H", "2i", 0.1761, 0.2944, 0.6335], ["H", "2i", 0.2031, 0.429, 0.9587], ["H", "2i", 0.3306, 0.3007, 0.7962], ["H", "2i", 0.4543, 0.1673, 0.975], ["H", "2i", 0.4419, 0.9864, 0.8278], ["H", "2i", 0.4651, 0.5448, 0.7815], ["S", "2i", 0.2083, 0.7677, 0.2253]], "relaxed_in": "r²SCAN+rVV10", "starting_structure": "a measured one from the Crystallography Open Database"}, "values": {"electron_mass_mₑ": 1.2, "electron_masses_by_direction_mₑ": {"at 8° from b": 0.46, "at 24° from the normal to the bc plane": 4.1, "at 13° from the normal to the ab plane": 20}, "electron_density_of_states_mass_mₑ": 2.2, "effective_density_of_conduction_states_at_300_K_per_cm3": 7.9e+19, "conduction_bottom_at": "zone-boundary point k = (0, 0, 0.5)", "distance_to_the_next_conduction_band_eV": 1.71, "hole_mass_mₑ": 1.9, "hole_masses_by_direction_mₑ": {"at 3° from b": 0.65, "at 22° from a": 29, "at 13° from the normal to the ab plane": "over 50"}, "hole_density_of_states_mass_mₑ": 5.6, "effective_density_of_valence_states_at_300_K_per_cm3": 3.3e+20, "valence_top_at": "zone-boundary point k = (0, 0, 0.5)", "distance_to_the_next_valence_band_eV": 0.46}, "ground_state": {"method": "r²SCAN+rVV10", "program": "dft", "energy_above_hull_meV_per_atom": 191, "magnetic_order": "none"}, "notes_on_the_results": {"notes": ["Holes, whose edge lies at the zone-boundary point k = (0, 0, 0.5): 0.65 mₑ at 3° from b, 29.3 at 22° from a and 140 at 13° from the normal to the ab plane, with a harmonic mean of 1.90. Their density-of-states mass, with all bands and valleys, is 5.61 mₑ. At the edge's own wavevector, the next band lies 0.60 eV lower. Among the states within 0.1 eV of the edge, that vertical distance falls to about 0.46 eV.", "The remaining notes are on the crystal's structure and ground state.", "Its volume ends 5% smaller than in the measured structure from which it began. The calculation leaves out thermal and zero-point expansion.", "In our tests on crystals of molecules, so narrow a gap in r²SCAN+rVV10 was typically 25 to 40% narrower than HSE06's, which may itself be too narrow."]}, "run_times": {"this_property": ["r²SCAN+rVV10 single point with band energies, 6 runs (66 atoms, 48 k-points): from 16 s (bands at 46 k-points) to 1.9 min (bands at 320 k-points) on 16 vCPUs, summing to 5.7 min.", "BoltzTraP2, band interpolation and Boltzmann transport (66 atoms, 3 bands, 570 irreducible k-points): 5 s on 4 vCPUs (AMD EPYC).", "Together these used 92 vCPU-minutes."]}}